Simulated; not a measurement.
{"formula": "Ni3(BO3)2", "space_group": "Pnnm", "property": "the electronic and static permittivities, Born charges and optical vibrations at Γ", "method": {"name": "the dielectric response, starting from the crystal as relaxed in r²SCAN0", "program": "our DFT code", "run_in": "r²SCAN, with HSE06's ε∞", "as_run": ["A magnet's response isn't set up here in r²SCAN0, so the crystal was relaxed again in r²SCAN. Its cell is then 0.8% larger, and its gap on the k-mesh is 2.53 eV."], "in_general": "Perturbation theory gives the electronic permittivity and, except in most magnets, the Born charges. Where it can't take the ground state's functional, another stands in. Harmonic vibrations give the ions' part. Against measurements, r²SCAN's electronic permittivity was typically 5% off (HSE06's 2%), at worst 31% high or 66% low, and the top frequency 3%. Across 120 crystals, r²SCAN's static permittivity was typically 4% off below 20, and 21% above. Our DFT code gives the electrons' response and force constants. A repeat uses VASP. Our own scripts take slopes where runs give only forces or Berry phases, impose symmetry and sum rules, find the modes, and apply Gonze and Lee's formulas.", "caveats": ["Our DFT code calculated the vibrations at Γ and the Born charges in r²SCAN, from the forces and the Berry phases with atoms moved, for the relaxed crystal, in its magnetic order and averaged over that order's domains. Perturbation theory here doesn't take that functional with spin, so the electronic permittivity is HSE06's, on the same structure. In our tests HSE06's electronic permittivity was 5% below the measured one in MnO, and 7 to 25% below PBEsol+U's in four oxides."]}, "notes": ["A magnet's response isn't set up here in r²SCAN0, so the crystal was relaxed again in r²SCAN. Its cell is then 0.8% larger, and its gap on the k-mesh is 2.53 eV.", "Our DFT code calculated the vibrations at Γ and the Born charges in r²SCAN, from the forces and the Berry phases with atoms moved, for the relaxed crystal, in its magnetic order and averaged over that order's domains. Perturbation theory here doesn't take that functional with spin, so the electronic permittivity is HSE06's, on the same structure. In our tests HSE06's electronic permittivity was 5% below the measured one in MnO, and 7 to 25% below PBEsol+U's in four oxides."], "values": {"electronic_permittivity": "3.62 (in HSE06, on the structure from r²SCAN)", "static_permittivity": 7.2, "refractive_index": "1.902 (in HSE06, on the structure from r²SCAN)", "birefringence": "0.056 (in HSE06, on the structure from r²SCAN)", "lowest_optical_vibration_at_Γ_in_cm⁻¹": "130 (in r²SCAN)", "highest_vibration_at_Γ_without_the_longitudinal_shift_in_cm⁻¹": "1274 (in r²SCAN)", "highest_vibration_at_Γ_with_the_longitudinal_shift_in_cm⁻¹": 1410}, "structure": {"cell": {"a": 4.442, "b": 5.374, "c": 8.263}, "sites": [["Ni", "2a", 0, 0, 0], ["Ni", "4f", 0, 0.5, 0.1836], ["B", "4g", 0.457, 0.2542, 0], ["O", "4g", 0.2473, 0.6765, 0], ["O", "8h", 0.201, 0.7017, 0.3599]], "relaxed_in": "r²SCAN0", "starting_structure": "a measured one from the Crystallography Open Database"}, "notes_on_the_results": {"notes": ["Electronic permittivity ε∞, with the ions held: 3.74 along a, 3.59 along b and 3.53 along c, with a mean of 3.62. Well below the gap and above the vibrations, the mean gives a refractive index of 1.902, and the birefringence is 0.056.", "Born charges in e, as means over directions: Ni1 +1.93 (principal values +1.31, +1.99 and +2.51), Ni2 +2.15 (principal values +1.94, +2.17 and +2.32), B +2.31 (principal values +1.23, +2.34 and +3.35), O1 −1.89 (principal values −2.70, −1.72 and −1.27), O2 −1.76 (principal values −2.14, −1.68 and −1.48).", "Static permittivity, with the ions free and the cell held: 7.65 along a, 7.52 along b and 6.46 along c, with a mean of 7.21. Of the 3.59 that the ions add to the mean, 0.62 comes from the vibration at 337 cm⁻¹ (kinetic energy 60% O and 32% Ni), 0.59 from that at 368 cm⁻¹ (50% Ni and 44% O) and 0.58 from that at 324 cm⁻¹ (50% O, 36% Ni and 15% B). The lowest vibration that adds 0.1 or more is at 254 cm⁻¹ (89% Ni), and adds 0.19. The polar vibrations' mean frequency, weighted by what each adds and taken over inverse squares, is 383 cm⁻¹. That leaves out those under 254 cm⁻¹, which together add only 0.09.", "Optical vibrations at Γ, without the longitudinal shift, run from 130 to 1274 cm⁻¹, and number 63. The lowest one's kinetic energy is 57% Ni and 36% O, and the highest one's 74% B and 26% O. With the field that a long polar wave brings, the highest frequency in any direction is 1410 cm⁻¹.", "For comparison, the crystal was relaxed again and calculated wholly in PBEsol, with a U of 6.2 eV on Ni. Its volume there is 0.8% larger. That gives a mean electronic permittivity of 3.99 and a static one of 7.82, with the lowest vibration at 129 cm⁻¹."]}, "run_times": {"this_calculation": ["Our DFT code, r²SCAN single point, 2 runs (44 atoms, spin-polarised): 19 s (24 k-points) and 45 s (120 k-points) on 16 vCPUs (AMD EPYC).", "Our DFT code, r²SCAN relaxation (44 atoms, 24 k-points, spin-polarised, 6 steps): 61 s on 16 vCPUs (AMD EPYC).", "Our DFT code, r²SCAN single point with band energies, 3 runs (44 atoms, 120 k-points, spin-polarised): from 47 s (bands at 17 k-points) to 96 s (bands at 66 k-points) on 16 vCPUs (AMD EPYC), summing to 4.0 min.", "Our DFT code, r²SCAN finite-difference Γ-point phonons with their ground state (44 atoms, 45 k-points, spin-polarised): 59 min on 16 vCPUs (AMD EPYC).", "Our DFT code, r²SCAN single point with Berry-phase polarisation, 34 runs (44 atoms, 72 k-points, spin-polarised): 2.9 to 16 min each on 16 vCPUs, summing to 3.4 h.", "Our DFT code, HSE06 single point (44 atoms, 12 k-points, spin-polarised): 8.4 min on 16 vCPUs (Intel Xeon).", "Our DFT code, HSE06 DFPT permittivity and Born charges with their ground state (44 atoms, 12 k-points, spin-polarised): 31 min on 32 vCPUs (Intel Xeon).", "Our DFT code, PBEsol+U single point (44 atoms, 24 k-points, spin-polarised): 30 s on 4 vCPUs (AMD EPYC).", "Our DFT code, PBEsol+U single point (44 atoms, 120 k-points, spin-polarised): 44 s on 16 vCPUs (AMD EPYC).", "Our DFT code, PBEsol+U relaxation (44 atoms, 24 k-points, spin-polarised, 6 steps): 59 s on 16 vCPUs (AMD EPYC).", "Our DFT code, PBEsol+U single point with band energies, 3 runs (44 atoms, 120 k-points, spin-polarised): from 50 s (bands at 15 k-points) to 92 s (bands at 71 k-points) on 16 vCPUs (AMD EPYC), summing to 3.5 min.", "Our DFT code, PBEsol+U DFPT Γ-point phonons, permittivity and Born charges with their ground state (44 atoms, 24 k-points, 96-point k-mesh for the field's response in a reduced basis, spin-polarised): 64 min on 16 vCPUs (AMD EPYC).", "Together these used 109 vCPU-hours."]}}